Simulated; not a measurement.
{"formula": "Cs2CeAg2Te4", "space_group": "C2/m", "property": "relaxed structure and formation energy", "method": {"name": "r²SCAN+rVV10", "program": "dft", "known_error": "On compounds with a large volume per atom in our tests, it missed measured formation enthalpies by 0.06 eV per atom and volumes by 1.7% on average. Its competing phases and elements may have used any of our builds. Put on one zero, their energies agreed within 0.13 meV per atom in nine of ten, but about one magnetic run in fifty ended in another state."}, "notes": ["A learned potential took the relaxation's first steps, and DFT finished it. No distortion of lower symmetry was looked for, except any that an order of spins or orbitals brings, so the crystal may be unstable against one.", "The values with spin–orbit coupling rest on a further run, with no atom moved. All the others leave it out.", "The hull is built from a list of measured and predicted phases of these elements, in the same method. Most of those were relaxed by a learned potential and then loosely by DFT, which in a few left the potential's cell as it was.", "In our tests the cohesive energies of 22 transition metals missed by 0.4 eV per atom on average, and a compound carries its elements' errors in proportion.", "A label such as Te1 counts that element's sites, in the structure's order.", "The formation energy is relative to bcc Cs, fcc Ag, fcc Ce and trigonal Te.", "Our list of phases has no other structure of this formula, so none was compared.", "r²SCAN leaves the 4f electron of trivalent Ce at the Fermi level, which can make an insulator a metal. A partly filled 4f shell has several states in r²SCAN, and a calculation can end in one that is up to 0.1 eV per atom above the lowest.", "Its two gaps alone don't show whether spin–orbit coupling has inverted the bands.", "r²SCAN+rVV10 puts Cu's and Ag's filled d levels too high, so such a compound's gap is typically 0.6 to 1.1 eV too narrow, and can close."], "caution": "Some of these results are doubtful; see the notes after them.", "values": {"formation_energy_eV_per_atom": -1.056, "energy_above_hull_meV_per_atom": 0, "cohesive_energy_eV_per_atom": 3.53, "band_gap_eV": 0.23, "gap_is_direct": false, "least_direct_gap_eV": 0.27, "density_g_per_cm3": 5.93, "volume_Å3_per_atom": 35.24, "magnetic_order": "none", "formation_energy_with_spin_orbit_eV_per_atom": -1.056, "band_gap_with_spin_orbit_eV": 0.13, "least_direct_gap_with_spin_orbit_eV": 0.23, "dimensions_of_bonding": 3, "is_polar": false, "nearest_neighbours_Å": {"Ag–Te": 2.81, "Ce–Te": 3.08, "Cs–Te": 3.77}, "neighbours": {"Cs": "7 Te at 3.77 to 3.95 Å", "Ag": "4 Te (1 at 2.81, 2 at 2.84 and 1 at 2.89 Å) and 2 Ag at 3.16 Å [AgTe₄ tetrahedron, angles 106 to 113°]", "Ce": "6 Te (2 at 3.08 and 4 at 3.12 Å) [CeTe₆ octahedron, angles 86 to 94°]", "Te1": "3 Ag (2 at 2.84 and 1 at 2.89 Å), 1 Ce at 3.08 Å and 3 Cs (2 at 3.77 and 1 at 3.87 Å)", "Te2": "1 Ag at 2.81 Å, 2 Ce at 3.12 Å and 4 Cs (2 at 3.83 and 2 at 3.95 Å)"}, "shortest_distances_of_other_pairs_Å": {"Ag–Ce": 3.8}, "lowest_mixture_of_other_formulas": [{"formula": "CsAg3Te2", "space_group": "C2/m", "share_of_atoms": 0.444, "formation_energy_eV_per_atom": -0.478, "structure_is_from": "the Materials Project"}, {"formula": "CsCeTe2", "space_group": "R-3m", "share_of_atoms": 0.415, "formation_energy_eV_per_atom": -1.679, "structure_is_by_analogy": true}, {"formula": "Cs2Te3", "space_group": "Cmc2_1", "share_of_atoms": 0.111, "formation_energy_eV_per_atom": -0.924, "structure_is_from": "the Materials Project"}, {"formula": "CeTe3", "space_group": "Cmcm", "share_of_atoms": 0.03, "formation_energy_eV_per_atom": -1.173, "structure_is_from": "the Materials Project"}], "energy_above_that_mixture_meV_per_atom": -10}, "structure": {"cell": {"a": 16.481, "b": 4.555, "c": 8.912, "beta": 108.51}, "sites": [["Cs", "4i", 0.1348, 0, 0.5683], ["Ag", "4i", 0.3185, 0, 0.0155], ["Ce", "2a", 0, 0, 0], ["Te", "4i", 0.1935, 0, 0.1808], ["Te", "4i", 0.486, 0, 0.2298]], "relaxed_in": "r²SCAN+rVV10", "before_relaxation": {"source": "a calculated one from the Alexandria database", "space_group": "C2/m", "cell": {"a": 16.725, "b": 4.625, "c": 9.018, "beta": 108.24}, "sites": [["Cs", "4i", 0.1359, 0, 0.5721], ["Ag", "4i", 0.3211, 0, 0.0164], ["Ce", "2a", 0, 0, 0], ["Te", "4i", 0.1927, 0, 0.1767], ["Te", "4i", 0.4873, 0, 0.228]]}}, "notes_on_the_results": {"notes": ["With a gap as narrow as this crystal's, r²SCAN+rVV10 can put the wrong valley lowest, as it does in Ge.", "Through its 4 Te, Ag shares edges with 2 Ag and 2 Ce, and corners with 2 Ag (Ag–Te–Ag 107°) and 1 Ce. Through its 6 Te, Ce shares edges with 4 Ag and 2 Ce, and corners with 2 Ag. That count leaves out Cs.", "The relaxed crystal is itself among the listed phases, one from Alexandria.", "No lower state came from starting with parallel or opposed spins.", "The band gap is indirect, from Γ to the zone-boundary point k = (0.5, 0.5, 0). The least direct gap lies at Γ. Here k is in the reciprocal axes of the conventional cell.", "Its Ce comes out tetravalent, with no moment, which is doubtful in a compound without N, O, F or Cl: in our tests Ce was trivalent in all 30 such compounds that had a gap and a measured structure, though most of their formulas ask for that. So the real crystal, if it exists, may have moments on Ce, and then a narrower gap or none, whatever the method's usual error."]}, "run_times": {"relaxation_and_ground_state": ["The learned potential PET-MAD, first guess at the structure, which DFT may not use (9 atoms): 12 s on 4 vCPUs (AMD EPYC).", "r²SCAN+rVV10 single point, 8 runs (9 atoms): from 14 s (36 k-points, light settings) to 32 s (128 k-points) on 4 vCPUs (Intel Xeon), summing to 2.8 min.", "r²SCAN+rVV10 single point, 5 runs (18 atoms, spin-polarised, light settings): from 8 s to 24 s (both of those: 24 k-points) on 16 vCPUs, summing to 67 s.", "r²SCAN+rVV10 relaxation, 2 runs (9 atoms): 7 s (135 k-points, 2 steps) and 9 s (60 k-points, 6 steps) on 16 vCPUs (AMD EPYC).", "r²SCAN+rVV10 single point with band energies, 2 runs (9 atoms, 80 k-points): 6 s (bands at 33 k-points) and 13 s (bands at 142 k-points) on 16 vCPUs (AMD EPYC).", "r²SCAN+rVV10+SOC single point with band energies, 2 runs (9 atoms, 36 k-points): 12 s (with a search for the band edges over many further k-points) and 30 s (bands at 12 k-points) on 16 vCPUs.", "Together these used 50 vCPU-minutes."]}}